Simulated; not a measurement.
{"formula": "RbKSnSe2S", "space_group": "P-1", "property": "relaxed structure and formation energy", "method": {"name": "r²SCAN+rVV10", "program": "dft"}, "notes": ["A learned potential took the relaxation's first steps, and DFT finished it. No distortion of lower symmetry was looked for, except any that an order of spins or orbitals brings, so the crystal may be unstable against one.", "The values with spin–orbit coupling rest on a further run, with no atom moved. All the others leave it out.", "The hull is built from a list of measured and predicted phases of these elements, in the same method. Most of those were relaxed by a learned potential and then loosely by DFT, which in a few left the potential's cell as it was.", "A label such as Se1 counts that element's sites, in the structure's order.", "Our list of phases has no other structure of this formula, so none was compared.", "The gap in r²SCAN+rVV10 is typically 20 to 30% too narrow, by our tests."], "structure": {"cell": {"a": 6.951, "b": 7.63, "c": 8.552, "alpha": 75.8, "beta": 73.38, "gamma": 66.11}, "sites": [["Rb", "2i", 0.1561, 0.4687, 0.178], ["K", "2i", 0.4106, 0.7808, 0.3843], ["Sn", "2i", 0.1493, 0.9316, 0.8026], ["Se", "2i", 0.1391, 0.1851, 0.5583], ["Se", "2i", 0.2371, 0.0375, 0.0355], ["S", "2i", 0.3446, 0.6045, 0.7727]], "relaxed_in": "r²SCAN+rVV10", "before_relaxation": {"source": "a calculated one from the Open Quantum Materials Database", "space_group": "P-1", "cell": {"a": 7.124, "b": 7.862, "c": 8.783, "alpha": 76.01, "beta": 72.2, "gamma": 65.29}, "sites": [["Rb", "2i", 0.1656, 0.4625, 0.178], ["K", "2i", 0.4125, 0.7818, 0.3857], ["Sn", "2i", 0.1456, 0.9316, 0.8045], ["Se", "2i", 0.1348, 0.1811, 0.5654], ["Se", "2i", 0.2405, 0.0325, 0.0295], ["S", "2i", 0.3412, 0.6092, 0.7709]]}}, "values": {"formation_energy_eV_per_atom": -1.074, "energy_above_hull_meV_per_atom": 5, "cohesive_energy_eV_per_atom": 3.36, "band_gap_eV": 2.2, "gap_is_direct": true, "least_direct_gap_eV": 2.2, "density_g_per_cm3": 3.66, "volume_Å3_per_atom": 32.75, "magnetic_order": "none", "formation_energy_with_spin_orbit_eV_per_atom": -1.072, "band_gap_with_spin_orbit_eV": 2.16, "least_direct_gap_with_spin_orbit_eV": 2.16, "dimensions_of_bonding": 3, "is_polar": false, "nearest_neighbours_Å": {"Sn–S": 2.35, "Sn–Se": 2.47, "K–S": 3.15, "Rb–S": 3.4}, "neighbours": {"Rb": "3 S (1 at 3.40, 1 at 3.42 and 1 at 3.64 Å) and 4 Se (3 at 3.44 to 3.56 and 1 at 4.02 Å) [1 more Se at 4.43 Å]", "K": "2 S at 3.15 and 3.24 Å, 5 Se at 3.35 to 4.01 Å and 1 Sn at 3.75 Å", "Sn": "1 S at 2.35 Å and 3 Se (1 at 2.47, 1 at 2.59 and 1 at 2.62 Å) [SnSSe₃ tetrahedron, angles 93 to 120°]", "Se1": "1 Sn at 2.47 Å, 3 K (1 at 3.35, 1 at 3.42 and 1 at 3.62 Å) and 2 Rb at 3.44 and 3.49 Å", "Se2": "2 Sn at 2.59 and 2.62 Å (87° apart), 2 K at 3.39 and 4.01 Å and 2 Rb at 3.56 and 4.02 Å", "S": "1 Sn at 2.35 Å, 2 K at 3.15 and 3.24 Å and 3 Rb (1 at 3.40, 1 at 3.42 and 1 at 3.64 Å)"}, "shortest_distances_of_other_pairs_Å": {"Sn–Sn": 3.57}, "lowest_mixture_of_other_formulas": [{"formula": "K2SnSe3", "space_group": "Cmce", "share_of_atoms": 0.5, "formation_energy_eV_per_atom": -1.053, "structure_is_by_analogy": true}, {"formula": "Rb2SnSeS2", "space_group": "P-1", "share_of_atoms": 0.5, "formation_energy_eV_per_atom": -1.104, "structure_is_from": "OQMD"}], "energy_above_that_mixture_meV_per_atom": 5}, "notes_on_the_results": {"notes": ["Through its 3 Se and 1 S, Sn shares an edge with 1 Sn. That count leaves out Rb and K.", "The formation energy is relative to bcc Rb, bcc K, grey Sn, trigonal Se and orthorhombic S₈.", "No moments survive from a start with parallel spins.", "The band gap is direct, at Γ."], "on_the_method": {"known_error": "On compounds with a large volume per atom in our tests, it missed measured formation enthalpies by 0.06 eV per atom and volumes by 1.7% on average. Its competing phases and elements may have used any of our builds. Put on one zero, their energies agreed within 0.13 meV per atom in nine of ten, but about one magnetic run in fifty ended in another state."}}, "run_times": {"relaxation_and_ground_state": ["The learned potential PET-MAD, first guess at the structure, which DFT may not use (12 atoms): 13 s on 4 vCPUs (AMD EPYC).", "r²SCAN+rVV10 single point, 2 runs (12 atoms): 12 s (36 k-points, spin-polarised) and 17 s (120 k-points) on 16 vCPUs (Intel Xeon).", "r²SCAN+rVV10 single point (12 atoms, 18 k-points): 18 s on 4 vCPUs (Intel Xeon).", "r²SCAN+rVV10 relaxation (12 atoms, 36 k-points, 7 steps): 22 s on 16 vCPUs (Intel Xeon).", "r²SCAN+rVV10 single point with band energies, 2 runs (12 atoms, 36 k-points): 10 s (bands at 8 k-points) and 18 s (bands at 104 k-points) on 16 vCPUs (Intel Xeon).", "r²SCAN+rVV10+SOC single point with band energies (12 atoms, 18 k-points, bands at 14 k-points): 16 s on 16 vCPUs (Intel Xeon).", "Together these used 27 vCPU-minutes."]}}